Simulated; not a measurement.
{"material": "amorphous Ba₀.₉Hf₀.₁O₁.₁ on InAlAs₂", "family": "amorphous insulators on silicon, germanium and other cubic channels", "design": {"channel": "InAlAs2", "host": "Ba", "guest": "Hf", "share": 0.1, "nitrogen": 0}, "what": "one periodic stack of amorphous Ba₀.₉Hf₀.₁O₁.₁ and InAlAs₂(001), with two interfaces", "formula": "Al24Ba53Hf6In24As40O77", "method": "A stack is periodic, with two abrupt interfaces on InAlAs₂(001), and has no native oxide, interlayer, hydrogen or fixed charge. Both of the channel's faces end in Al and In. The insulator has just enough extra anions to take the electrons of the faces' cut bonds. The channel is an unstrained, ordered cell of eight atoms, and not a random alloy. The insulator was melted and quenched between the faces by the learned potential PET-MAD, with every mass set to 25 u, under restraints that keep the channel whole, its back bonds free of anions, the anions apart and the film unpolarised. Then r²SCAN relaxed it for up to about eight steps at one k-point, with the channel's inner planes held, and lined up the two sides by the potentials at their atoms. The insulator's edges are medians over 6 cells of the glass alone, which PET-MAD quenched and r²SCAN relaxed. They are from PBE0 with 1/ε∞ of exact exchange, in one snapshot of PET-MAD's zero-point and 300 K vibrations. The channel's edges are HSE06's at r²SCAN's lattice, with the valence edge raised as spin–orbit coupling raises r²SCAN's. The code is our DFT code, but for the channel's lattice and spin–orbit shift and the glass's ε∞, which are VASP's.", "check_against_measurements": {"summary": "This method failed its check, against internal photoemission from one group on 12 channels and photoemission from seven groups on silicon. Between channels, a change in the insulator's conduction edge over the channel's valence edge was 0.68 eV off (root mean square), where 0.5 was allowed and predicting no change gives 0.70. A change of insulator was 0.69 eV off for electrons, against 0.64, and 0.87 for holes, against 0.92. Without silica, both were about twice as far off as predicting no change. Against internal photoemission, the conduction edges of insulators other than silica lay 0.5 eV too low on silicon, on average, and 0.5 eV too high on germanium. Barriers for holes were 0.7 eV too high on average, and Al₂O₃'s and HfO₂'s on silicon 0.9 to 2.3 eV too high. Nine of the alloy channels weren't compared, SiGe among them. The channel's gap, which the barrier for electrons subtracts, is unchecked, as are the density, the permittivity and the bonds.", "properties": {}}, "caveats": ["The potential feels no long-range field, and it sets where the ions near the interface end up, and so the interface's dipole. Melting eight pairs again in r²SCAN moved their mean barriers by up to 0.7 eV, and the standard errors leave that out.", "A stack has a gap if r²SCAN gives it over 0.3 eV at its one k-point. The others are averaged in, and the mean is unsound if they are the majority.", "By our own rule, a cell is partly crystallised if its cations' strongest Bragg peak is over half a perfect crystal's. Glassy ones have 0.15 to 0.4 of it, and some lie between.", "The hybrid's gaps of these glasses can miss those of real films by about 2 eV either way. Silica's is 9.9 eV against a measured 8.9 (Afanas'ev and Stesmans, 2000)."], "this_stack": {"electron_barrier_ev": 0.995, "hole_barrier_ev": 1.745, "r2scan_gap_at_one_k_point_ev": 2.066}, "mean_of_all_stacks": {"electron_barrier_ev": 1.014, "hole_barrier_ev": 1.727, "percent_with_a_gap": 100.0}, "partly_crystallised": false, "strongest_bragg_peak_of_the_cations": 0.177, "mean_atom_of_the_channel_faces": {"bonds_to_insulator_anions": 2.0, "bonds_to_insulator_cations": 0.0, "bonds_along_the_face": 0.0, "share_with_under_four_bonds": 0.0}, "largest_force_left_ev_angstrom": 0.3, "quench_ps": 13.8, "structure_from_learned_potential": {"lattice_angstrom": [[11.771, 0.0, 0.0], [0.0, 11.771, 0.0], [0.0, 0.0, 38.232]], "sites_fractional": [["Al", 0.0082, 0.0223, 0.3828], ["In", 0.234, 0.2296, 0.3849], ["Al", 0.9787, 0.4826, 0.382], ["In", 0.2953, 0.7818, 0.3859], ["Al", 0.4958, 0.9919, 0.3881], ["In", 0.768, 0.2558, 0.3877], ["Al", 0.532, 0.5109, 0.389], ["In", 0.7385, 0.7262, 0.3895], ["As", 0.1194, 0.3759, 0.3464], ["As", 0.3936, 0.1284, 0.3486], ["As", 0.1219, 0.8732, 0.3489], ["As", 0.3982, 0.6248, 0.3492], ["As", 0.6186, 0.3694, 0.3486], ["As", 0.8838, 0.1296, 0.3442], ["As", 0.6163, 0.8681, 0.3498], ["As", 0.8869, 0.632, 0.3464], ["Al", 0.0013, 0.2526, 0.3072], ["In", 0.253, 0.0025, 0.3089], ["Al", 0.0051, 0.7544, 0.3083], ["In", 0.2553, 0.5054, 0.3087], ["Al", 0.5026, 0.2529, 0.3085], ["In", 0.7475, 0.9968, 0.3091], ["Al", 0.5035, 0.7505, 0.3082], ["In", 0.7501, 0.4995, 0.3089], ["As", 0.1142, 0.125, 0.2694], ["As", 0.3858, 0.375, 0.2694], ["As", 0.1142, 0.625, 0.2694], ["As", 0.3858, 0.875, 0.2694], ["As", 0.6142, 0.125, 0.2694], ["As", 0.8858, 0.375, 0.2694], ["As", 0.6142, 0.625, 0.2694], ["As", 0.8858, 0.875, 0.2694], ["Al", 0.0, 0.0, 0.2309], ["In", 0.25, 0.25, 0.2309], ["Al", 0.0, 0.5, 0.2309], ["In", 0.25, 0.75, 0.2309], ["Al", 0.5, 0.0, 0.2309], ["In", 0.75, 0.25, 0.2309], ["Al", 0.5, 0.5, 0.2309], ["In", 0.75, 0.75, 0.2309], ["As", 0.1142, 0.375, 0.1924], ["As", 0.3858, 0.125, 0.1924], ["As", 0.1142, 0.875, 0.1924], ["As", 0.3858, 0.625, 0.1924], ["As", 0.6142, 0.375, 0.1924], ["As", 0.8858, 0.125, 0.1924], ["As", 0.6142, 0.875, 0.1924], ["As", 0.8858, 0.625, 0.1924], ["Al", 0.0, 0.25, 0.1539], ["In", 0.25, 0.0, 0.1539], ["Al", 0.0, 0.75, 0.1539], ["In", 0.25, 0.5, 0.1539], ["Al", 0.5, 0.25, 0.1539], ["In", 0.75, 0.0, 0.1539], ["Al", 0.5, 0.75, 0.1539], ["In", 0.75, 0.5, 0.1539], ["As", 0.1142, 0.125, 0.1155], ["As", 0.3858, 0.375, 0.1155], ["As", 0.1142, 0.625, 0.1155], ["As", 0.3858, 0.875, 0.1155], ["As", 0.6142, 0.125, 0.1155], ["As", 0.8858, 0.375, 0.1155], ["As", 0.6142, 0.625, 0.1155], ["As", 0.8858, 0.875, 0.1155], ["Al", 0.9971, 0.0038, 0.0759], ["In", 0.2508, 0.2496, 0.0759], ["Al", 0.0012, 0.4965, 0.0766], ["In", 0.2434, 0.7552, 0.0757], ["Al", 0.5018, 0.9987, 0.0775], ["In", 0.7469, 0.2531, 0.0753], ["Al", 0.5, 0.4975, 0.0765], ["In", 0.7538, 0.7469, 0.0766], ["As", 0.1159, 0.3736, 0.0361], ["As", 0.3898, 0.1232, 0.0386], ["As", 0.111, 0.8874, 0.0349], ["As", 0.3786, 0.6183, 0.0402], ["As", 0.6067, 0.3748, 0.0337], ["As", 0.8833, 0.1271, 0.0362], ["As", 0.6181, 0.8744, 0.0389], ["As", 0.8858, 0.6183, 0.0377], ["Al", 0.9859, 0.2666, 0.9968], ["In", 0.2787, 0.9871, 0.9976], ["Al", 0.012, 0.7365, 1.0], ["In", 0.2292, 0.5216, 0.9983], ["Al", 0.5088, 0.2243, 0.9955], ["In", 0.7286, 0.0163, 0.9992], ["Al", 0.4824, 0.7588, 0.0052], ["In", 0.761, 0.4846, 0.997], ["O", 0.4391, 0.6388, 0.628], ["O", 0.8789, 0.3884, 0.3968], ["O", 0.0986, 0.787, 0.4898], ["O", 0.8302, 0.2738, 0.8793], ["Ba", 0.0167, 0.7622, 0.4281], ["O", 0.4004, 0.217, 0.5944], ["Ba", 0.7746, 0.4918, 0.874], ["O", 0.7093, 0.1347, 0.5601], ["O", 0.6937, 0.7087, 0.8712], ["O", 0.8125, 0.6702, 0.6531], ["O", 0.7841, 0.9913, 0.9483], ["Ba", 0.4547, 0.3652, 0.8418], ["O", 0.5781, 0.0389, 0.4222], ["Hf", 0.2038, 0.2559, 0.8022], ["O", 0.5411, 0.9522, 0.5866], ["O", 0.9093, 0.3772, 0.5779], ["O", 0.2287, 0.3961, 0.6743], ["Hf", 0.5249, 0.7135, 0.8615], ["Ba", 0.5777, 0.8431, 0.4551], ["Ba", 0.1256, 0.9575, 0.5343], ["O", 0.4291, 0.7392, 0.4864], ["Ba", 0.771, 0.5694, 0.591], ["O", 0.5337, 0.6823, 0.9703], ["O", 0.4326, 0.8191, 0.8285], ["O", 0.6318, 0.5967, 0.4094], ["O", 0.1265, 0.2197, 0.7534], ["O", 0.0143, 0.8232, 0.8025], ["O", 0.0868, 0.3853, 0.8068], ["O", 0.8888, 0.3677, 0.9824], ["Ba", 0.6082, 0.7997, 0.6352], ["Ba", 0.3017, 0.9845, 0.6135], ["O", 0.9125, 0.1372, 0.8049], ["Ba", 0.7001, 0.3496, 0.5389], ["O", 0.9304, 0.7634, 0.9632], ["Ba", 0.9851, 0.5478, 0.943], ["Ba", 0.9392, 0.8334, 0.6149], ["O", 0.2472, 0.2984, 0.8541], ["Ba", 0.8972, 0.7937, 0.858], ["Hf", 0.72, 0.9583, 0.5663], ["O", 0.535, 0.5914, 0.8204], ["Ba", 0.5071, 0.7614, 0.5497], ["Ba", 0.8211, 0.7442, 0.7117], ["O", 0.7629, 0.9794, 0.6209], ["O", 0.1261, 0.0916, 0.5919], ["Ba", 0.1837, 0.864, 0.8416], ["O", 0.8597, 0.5201, 0.5161], ["Ba", 0.801, 0.0449, 0.6813], ["O", 0.682, 0.343, 0.7964], ["Ba", 0.7049, 0.7688, 0.9394], ["O", 0.9925, 0.6327, 0.5692], ["Ba", 0.9316, 0.3207, 0.7675], ["O", 0.1095, 0.1142, 0.3995], ["Ba", 0.2434, 0.4988, 0.4244], ["O", 0.2125, 0.6567, 0.821], ["Ba", 0.8124, 0.0291, 0.4654], ["O", 0.3864, 0.9143, 0.4074], ["Ba", 0.2534, 0.3111, 0.5114], ["Hf", 0.2594, 0.7135, 0.4909], ["O", 0.7368, 0.5137, 0.943], ["O", 0.1653, 0.4403, 0.568], ["O", 0.1587, 0.6431, 0.7175], ["Ba", 0.2, 0.284, 0.6119], ["O", 0.3945, 0.8067, 0.724], ["Ba", 0.1617, 0.5034, 0.8613], ["O", 0.3563, 0.2886, 0.783], ["Ba", 0.5159, 0.2407, 0.4414], ["O", 0.4562, 0.4426, 0.4208], ["Ba", 0.0094, 0.9703, 0.947], ["Ba", 0.7094, 0.4378, 0.6753], ["Hf", 0.4732, 0.948, 0.7124], ["O", 0.5513, 0.4798, 0.721], ["O", 0.7008, 0.2328, 0.6927], ["Ba", 0.285, 0.2362, 0.713], ["Ba", 0.3802, 0.6787, 0.782], ["O", 0.2662, 0.0297, 0.9452], ["Ba", 0.4588, 0.4531, 0.5914], ["O", 0.6278, 0.9098, 0.6948], ["O", 0.2464, 0.479, 0.9457], ["O", 0.2758, 0.7745, 0.5411], ["O", 0.4364, 0.2753, 0.9597], ["Ba", 0.1729, 0.8446, 0.6947], ["O", 0.9358, 0.9587, 0.4159], ["Ba", 0.0069, 0.2592, 0.4506], ["Ba", 0.9467, 0.1637, 0.556], ["Ba", 0.4984, 0.5265, 0.4848], ["O", 0.4868, 0.0542, 0.7517], ["O", 0.3686, 0.024, 0.6789], ["O", 0.9566, 0.9032, 0.7063], ["Ba", 0.3781, 0.5785, 0.6878], ["O", 0.2738, 0.5466, 0.4911], ["Ba", 0.8775, 0.745, 0.5196], ["Ba", 0.0247, 0.009, 0.7683], ["O", 0.5165, 0.1593, 0.8608], ["Ba", 0.4934, 0.4877, 0.9467], ["O", 0.1254, 0.6572, 0.9843], ["O", 0.0251, 0.5411, 0.4209], ["Ba", 0.4204, 0.0373, 0.8149], ["O", 0.2485, 0.2702, 0.438], ["O", 0.1578, 0.8172, 0.6318], ["O", 0.1952, 0.0859, 0.8144], ["Ba", 0.3369, 0.7481, 0.9324], ["O", 0.6409, 0.3861, 0.6144], ["O", 0.4418, 0.5979, 0.8902], ["Ba", 0.7219, 0.1726, 0.8343], ["O", 0.0028, 0.0896, 0.49], ["O", 0.3862, 0.853, 0.9875], ["O", 0.0246, 0.9497, 0.882], ["Ba", 0.5971, 0.1691, 0.6224], ["Ba", 0.4776, 0.1067, 0.5362], ["O", 0.0298, 0.1983, 0.959], ["O", 0.6125, 0.1358, 0.9785], ["O", 0.5074, 0.3095, 0.5042], ["Ba", 0.5714, 0.2595, 0.7447], ["Ba", 0.8141, 0.5106, 0.4504], ["O", 0.2895, 0.0826, 0.5067], ["Ba", 0.0556, 0.6274, 0.7771], ["O", 0.6585, 0.9194, 0.5154], ["O", 0.0401, 0.3481, 0.5098], ["O", 0.7899, 0.7439, 0.4426], ["Ba", 0.7883, 0.224, 0.9399], ["O", 0.8868, 0.5278, 0.7342], ["Hf", 0.0019, 0.466, 0.5465], ["O", 0.7543, 0.2399, 0.4417], ["O", 0.89, 0.9418, 0.5543], ["O", 0.7257, 0.7793, 0.5766], ["Ba", 0.0205, 0.1563, 0.8617], ["Ba", 0.6724, 0.5361, 0.7727], ["Ba", 0.0493, 0.516, 0.683], ["Ba", 0.4873, 0.0483, 0.9203], ["O", 0.582, 0.5453, 0.5469], ["O", 0.502, 0.8365, 0.9012], ["Ba", 0.2072, 0.6533, 0.5899], ["Ba", 0.2186, 0.0158, 0.451], ["O", 0.9601, 0.5887, 0.8782], ["Ba", 0.2362, 0.2543, 0.9366], ["O", 0.2413, 0.7254, 0.435]]}, "structure_after_r2scan": {"lattice_angstrom": [[11.771, 0.0, 0.0], [0.0, 11.771, 0.0], [0.0, 0.0, 38.232]], "sites_fractional": [["Al", 0.0079, 0.0312, 0.3856], ["In", 0.2359, 0.2405, 0.3838], ["Al", 0.981, 0.484, 0.3798], ["In", 0.2876, 0.7703, 0.3865], ["Al", 0.493, 0.9914, 0.3867], ["In", 0.7647, 0.2645, 0.3893], ["Al", 0.5171, 0.5222, 0.3894], ["In", 0.7375, 0.7239, 0.3869], ["As", 0.1201, 0.3783, 0.3445], ["As", 0.3912, 0.1297, 0.348], ["As", 0.1143, 0.8724, 0.3506], ["As", 0.3951, 0.6286, 0.347], ["As", 0.6113, 0.3733, 0.3505], ["As", 0.8798, 0.1323, 0.3462], ["As", 0.6184, 0.8708, 0.3489], ["As", 0.8821, 0.6276, 0.3442], ["Al", 0.9998, 0.2513, 0.3078], ["In", 0.2496, 1.0, 0.3101], ["Al", 0.0031, 0.753, 0.3085], ["In", 0.2562, 0.5062, 0.3081], ["Al", 0.5024, 0.2529, 0.3088], ["In", 0.7497, 0.9989, 0.309], ["Al", 0.5043, 0.7532, 0.308], ["In", 0.7448, 0.4953, 0.3086], ["As", 0.1142, 0.125, 0.2694], ["As", 0.3858, 0.375, 0.2694], ["As", 0.1142, 0.625, 0.2694], ["As", 0.3858, 0.875, 0.2694], ["As", 0.6142, 0.125, 0.2694], ["As", 0.8858, 0.375, 0.2694], ["As", 0.6142, 0.625, 0.2694], ["As", 0.8858, 0.875, 0.2694], ["Al", 0.0, 0.0, 0.2309], ["In", 0.25, 0.25, 0.2309], ["Al", 0.0, 0.5, 0.2309], ["In", 0.25, 0.75, 0.2309], ["Al", 0.5, 0.0, 0.2309], ["In", 0.75, 0.25, 0.2309], ["Al", 0.5, 0.5, 0.2309], ["In", 0.75, 0.75, 0.2309], ["As", 0.1142, 0.375, 0.1924], ["As", 0.3858, 0.125, 0.1924], ["As", 0.1142, 0.875, 0.1924], ["As", 0.3858, 0.625, 0.1924], ["As", 0.6142, 0.375, 0.1924], ["As", 0.8858, 0.125, 0.1924], ["As", 0.6142, 0.875, 0.1924], ["As", 0.8858, 0.625, 0.1924], ["Al", 0.0, 0.25, 0.1539], ["In", 0.25, 0.0, 0.1539], ["Al", 0.0, 0.75, 0.1539], ["In", 0.25, 0.5, 0.1539], ["Al", 0.5, 0.25, 0.1539], ["In", 0.75, 0.0, 0.1539], ["Al", 0.5, 0.75, 0.1539], ["In", 0.75, 0.5, 0.1539], ["As", 0.1142, 0.125, 0.1155], ["As", 0.3858, 0.375, 0.1155], ["As", 0.1142, 0.625, 0.1155], ["As", 0.3858, 0.875, 0.1155], ["As", 0.6142, 0.125, 0.1155], ["As", 0.8858, 0.375, 0.1155], ["As", 0.6142, 0.625, 0.1155], ["As", 0.8858, 0.875, 0.1155], ["Al", 0.9968, 0.0035, 0.0759], ["In", 0.251, 0.2494, 0.0764], ["Al", 0.0007, 0.4968, 0.0765], ["In", 0.2435, 0.7553, 0.0762], ["Al", 0.5017, 0.9986, 0.0772], ["In", 0.7471, 0.2523, 0.0754], ["Al", 0.4991, 0.4986, 0.0765], ["In", 0.7534, 0.7472, 0.0769], ["As", 0.1152, 0.3723, 0.0366], ["As", 0.3877, 0.1218, 0.0389], ["As", 0.1103, 0.8848, 0.0354], ["As", 0.3787, 0.6209, 0.0405], ["As", 0.6048, 0.3732, 0.0345], ["As", 0.8822, 0.1255, 0.0364], ["As", 0.6166, 0.8725, 0.0388], ["As", 0.8857, 0.6194, 0.038], ["Al", 0.9831, 0.2664, 0.9977], ["In", 0.2755, 0.9845, 0.998], ["Al", 0.0126, 0.7353, 0.9999], ["In", 0.2282, 0.5223, 0.9995], ["Al", 0.5085, 0.2214, 0.9962], ["In", 0.7281, 0.013, 0.999], ["Al", 0.4802, 0.7599, 0.0043], ["In", 0.7596, 0.4842, 0.9985], ["O", 0.4422, 0.6305, 0.6234], ["O", 0.8956, 0.3789, 0.3972], ["O", 0.1056, 0.8188, 0.488], ["O", 0.8217, 0.2772, 0.8802], ["Ba", 0.0142, 0.7752, 0.429], ["O", 0.4031, 0.2097, 0.5854], ["Ba", 0.754, 0.4924, 0.8758], ["O", 0.6924, 0.1214, 0.5536], ["O", 0.6837, 0.7143, 0.8691], ["O", 0.8, 0.6593, 0.6516], ["O", 0.7805, 0.988, 0.9478], ["Ba", 0.4399, 0.3654, 0.8388], ["O", 0.5629, 0.0426, 0.4232], ["Hf", 0.1856, 0.2508, 0.7981], ["O", 0.5415, 0.94, 0.5841], ["O", 0.8919, 0.3661, 0.5645], ["O", 0.2325, 0.3843, 0.6705], ["Hf", 0.5151, 0.7155, 0.86], ["Ba", 0.5798, 0.8382, 0.4513], ["Ba", 0.0968, 0.9864, 0.5292], ["O", 0.427, 0.7651, 0.4877], ["Ba", 0.7671, 0.5454, 0.5867], ["O", 0.5313, 0.6812, 0.9698], ["O", 0.4175, 0.8193, 0.8266], ["O", 0.6221, 0.6059, 0.4085], ["O", 0.1092, 0.2053, 0.7496], ["O", 0.0046, 0.8075, 0.7989], ["O", 0.0744, 0.385, 0.8001], ["O", 0.8872, 0.3689, 0.9834], ["Ba", 0.6071, 0.7848, 0.6345], ["Ba", 0.2836, 0.9433, 0.6064], ["O", 0.8964, 0.1294, 0.8044], ["Ba", 0.7049, 0.3316, 0.5221], ["O", 0.9301, 0.7629, 0.9632], ["Ba", 0.9766, 0.5472, 0.9427], ["Ba", 0.9308, 0.8192, 0.6122], ["O", 0.2233, 0.2893, 0.8501], ["Ba", 0.8882, 0.7892, 0.8551], ["Hf", 0.7134, 0.9462, 0.5636], ["O", 0.5284, 0.5978, 0.8175], ["Ba", 0.5056, 0.7498, 0.5503], ["Ba", 0.8212, 0.7314, 0.7103], ["O", 0.7694, 0.9938, 0.6163], ["O", 0.1209, 0.0749, 0.5945], ["Ba", 0.1764, 0.8491, 0.8391], ["O", 0.85, 0.5166, 0.5096], ["Ba", 0.7985, 0.0444, 0.6813], ["O", 0.645, 0.3405, 0.8001], ["Ba", 0.702, 0.7664, 0.9384], ["O", 0.9922, 0.6165, 0.561], ["Ba", 0.9094, 0.3023, 0.76], ["O", 0.1193, 0.1178, 0.3977], ["Ba", 0.2128, 0.4973, 0.4385], ["O", 0.2062, 0.6422, 0.82], ["Ba", 0.7951, 0.0458, 0.4714], ["O", 0.389, 0.9023, 0.4039], ["Ba", 0.2576, 0.305, 0.5112], ["Hf", 0.2609, 0.7395, 0.4942], ["O", 0.7371, 0.517, 0.9443], ["O", 0.1467, 0.4118, 0.5644], ["O", 0.1651, 0.6315, 0.7147], ["Ba", 0.2104, 0.2638, 0.6093], ["O", 0.392, 0.798, 0.7196], ["Ba", 0.1344, 0.4893, 0.8571], ["O", 0.339, 0.2788, 0.7798], ["Ba", 0.4968, 0.2517, 0.4365], ["O", 0.4377, 0.4602, 0.4217], ["Ba", 0.0076, 0.9686, 0.946], ["Ba", 0.7192, 0.435, 0.6779], ["Hf", 0.4577, 0.9452, 0.7076], ["O", 0.5552, 0.4753, 0.721], ["O", 0.753, 0.2421, 0.7102], ["Ba", 0.2749, 0.2141, 0.7113], ["Ba", 0.3723, 0.677, 0.7797], ["O", 0.2567, 0.0339, 0.9464], ["Ba", 0.47, 0.4371, 0.5891], ["O", 0.6139, 0.9249, 0.689], ["O", 0.2602, 0.4817, 0.9477], ["O", 0.2732, 0.7961, 0.5451], ["O", 0.4359, 0.2715, 0.9603], ["Ba", 0.1658, 0.8351, 0.6917], ["O", 0.9485, 0.9888, 0.4246], ["Ba", 0.006, 0.2479, 0.4504], ["Ba", 0.9127, 0.1531, 0.5729], ["Ba", 0.4881, 0.5324, 0.4848], ["O", 0.4573, 0.0578, 0.7453], ["O", 0.347, 0.0086, 0.6742], ["O", 0.9472, 0.8976, 0.7025], ["Ba", 0.3777, 0.5681, 0.6846], ["O", 0.2774, 0.5756, 0.5023], ["Ba", 0.8629, 0.7395, 0.5167], ["Ba", 0.0094, 0.0002, 0.7674], ["O", 0.5011, 0.1577, 0.8603], ["Ba", 0.4939, 0.4817, 0.9469], ["O", 0.1251, 0.6559, 0.9833], ["O", 0.0212, 0.5594, 0.4164], ["Ba", 0.4035, 0.0402, 0.813], ["O", 0.2582, 0.2657, 0.4372], ["O", 0.1445, 0.7802, 0.6303], ["O", 0.1773, 0.0791, 0.8113], ["Ba", 0.3311, 0.7296, 0.9333], ["O", 0.6414, 0.3682, 0.619], ["O", 0.4489, 0.5906, 0.889], ["Ba", 0.7095, 0.1724, 0.8367], ["O", 0.9517, 0.1395, 0.504], ["O", 0.3859, 0.8545, 0.9856], ["O", 0.0214, 0.9397, 0.8803], ["Ba", 0.586, 0.1493, 0.6162], ["Ba", 0.4687, 0.0915, 0.5307], ["O", 0.0259, 0.1988, 0.9595], ["O", 0.6128, 0.1334, 0.9794], ["O", 0.4905, 0.3101, 0.5], ["Ba", 0.5638, 0.2586, 0.7443], ["Ba", 0.8151, 0.5126, 0.4458], ["O", 0.2742, 0.0871, 0.5025], ["Ba", 0.0536, 0.6085, 0.7733], ["O", 0.6617, 0.9022, 0.5132], ["O", 0.0664, 0.4049, 0.491], ["O", 0.7924, 0.7464, 0.4392], ["Ba", 0.7864, 0.223, 0.9411], ["O", 0.8857, 0.5261, 0.7301], ["Hf", 0.9979, 0.4602, 0.5368], ["O", 0.7414, 0.2616, 0.444], ["O", 0.8836, 0.9301, 0.5518], ["O", 0.7248, 0.7696, 0.5763], ["Ba", 0.0138, 0.1473, 0.8599], ["Ba", 0.6686, 0.531, 0.7744], ["Ba", 0.0571, 0.5086, 0.6795], ["Ba", 0.4763, 0.0412, 0.9215], ["O", 0.5904, 0.5309, 0.5444], ["O", 0.4853, 0.8334, 0.8997], ["Ba", 0.2022, 0.6299, 0.5825], ["Ba", 0.2405, 0.0103, 0.4444], ["O", 0.9424, 0.5864, 0.8777], ["Ba", 0.2329, 0.2552, 0.9386], ["O", 0.2405, 0.7247, 0.4372]]}, "definitions": "The barrier for holes is the channel's valence edge less the insulator's, and that for electrons is the insulator's conduction edge less the channel's. By our own rule, the glass's valence edge passes over one filled level for every 20 anions, which in oxides usually puts it 0.2 to 0.7 eV under the highest, and with nitrogen can put it further. Its conduction edge passes over up to as many empty levels that are spread over fewer than ten atoms.", "run_times": ["r²SCAN and HSE06 on the channel's crystal in our DFT code (8 atoms): 322 s on 16 vCPUs (Intel Xeon).", "melt, quench and vibrations of the glass with PET-MAD, 6 runs (90 atoms): 1,474 to 1,768 s each on 4 vCPUs (AMD EPYC).", "r²SCAN relaxation of the glass in our DFT code, 6 runs (90 atoms): 145 to 684 s each on 16 vCPUs (AMD EPYC).", "levels of the glass in our DFT code, once with HSE06 and twice with dielectric-dependent PBE0, 6 runs (90 atoms): 370 to 619 s each on 16 vCPUs (AMD EPYC, Intel Xeon).", "melt and quench of the insulator on the channel with PET-MAD, 10 runs (224 atoms): 438 to 1,034 s each on 16 vCPUs (AMD EPYC, Intel Xeon).", "r²SCAN relaxation of the stack in our DFT code, 10 runs (224 atoms): 404 to 676 s each on 16 vCPUs (AMD EPYC, Intel Xeon)."]}